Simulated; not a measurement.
{"formula": "ZnS", "space_group": "F-43m", "property": "a dopant's or impurity's charge states, levels and formation energy", "of": {"defect": "Zr on Zn's site"}, "series": ["Guests on Zn's site in ZnS (F-43m)", "Zr on Zn's site in different crystals"], "results": {"r²SCAN": {"method": {"name": "r²SCAN supercell at one k-point, searched from several starting structures in PBEsol, corrected for its size, and set against HSE06's band edges, with the energies of the states that are stable or nearly so from a larger supercell of 128 atoms", "program": "VASP 6.6.1 for the supercells and the alignment of the band edges, and our DFT code for the host's permittivities, gap in HSE06 and competing phases, with our own scripts for the search, the relaxations and the size correction", "known_error": "As it's run here, against 33 measured levels of 4d and 5d metals on a site (21 in Si or Ge), this method was 0.18 eV off on average, or 14% of the gap (35% at worst), and mostly too high, where guessing mid-gap is 26% off. Any that it didn't find in the gap (5) count as at its edge. That passed our mark. The tests of the method as it's run here weren't blind: the calculation, and our rules for which values count, were refined after results on those cases had been seen, though nothing was fitted to them. Formation energies were checked only for 8 interstitial 3d metals in Si, and were 0.43 eV (16%) from measured ones on average, and mostly too low.", "formation_energies": "They are VASP's, all lowered by 0.01 eV, which is our DFT code's difference from it on single points at a charge of +2, each with its own elements. That is because VASP's PAW files here are lighter."}, "values": {"host_band_gap_in_HSE06_eV": 3.38, "stable_charges": [2, 1, 0], "transition_levels": [{"charges": "+2/+1", "above_valence_band_eV": 1.76, "below_conduction_band_eV": 1.62}, {"charges": "+1/0", "above_valence_band_eV": 2.65, "below_conduction_band_eV": 0.73}], "formation_energy_with_fermi_level_at_valence_band_top_eV": {"+2": -1.61, "+1": 0.15, "0": 2.8, "-1": 6.51, "-2": 10.35}, "formation_energy_with_fermi_level_in_mid_gap_eV": 1.77, "growth_for_these_energies": {"favours_the_defect": "most", "chemical_potentials_from_elements_at_0_K_eV": {"Zr": -1.83, "Zn": -0.07}, "in_equilibrium_with": ["solid ZrS (structure by analogy)"]}, "unpaired_electrons": {"+2": 0, "+1": 1, "0": 2}, "capture_of_a_carrier": {"charge_before": 1, "captures": "hole", "zero_phonon_line_eV": 1.76, "relaxation_energy_eV": 0.38, "mean_phonon_energy_meV": 37, "huang_rhys_factor": 10.2, "classical_barrier_to_nonradiative_capture_eV": 1.25, "emission_peak_if_radiative_eV": 1.38, "emission_width_at_300_K_eV": 0.36}}, "bader_charges": {"method": "Bader's partition of r²SCAN's density in our DFT code, on VASP's structures and spins, in units of e. They are usually much smaller than formal charges.", "by_the_cell's_charge": {"+2": {"guest": 2.15, "atom_that_it_replaces": 0.97, "nearest_neighbours": [{"element": "S", "count": 4, "mean_charge": -1.02, "in_the_perfect_crystal": -0.97}]}, "+1": {"guest": 1.86, "atom_that_it_replaces": 0.97, "nearest_neighbours": [{"element": "S", "count": 4, "mean_charge": -1.06, "in_the_perfect_crystal": -0.97}]}, "0": {"guest": 1.52, "atom_that_it_replaces": 0.97, "nearest_neighbours": [{"element": "S", "count": 4, "mean_charge": -1.08, "in_the_perfect_crystal": -0.97}]}}}, "second_code": {"method": "Our DFT code repeated the stable states in r²SCAN as single points on VASP's structures and spins, with its own PAW files and its own energies of the elements. It then searched each for a lower electronic state, with the spin free and the atoms held. The structures, the band edges, any change in a larger supercell and any hydrogen-like estimate are taken from the first calculation, so those aren't checked.", "levels_above_valence_band": {"(+2/+1)": {"VASP_eV": 1.76, "dft_eV": 1.77, "difference_as_percent_of_the_gap": 0.4}, "(+1/0)": {"VASP_eV": 2.65, "dft_eV": 2.65, "difference_as_percent_of_the_gap": 0.1}}, "formation_energy_from_the_elements_in_mid_gap": {"VASP_eV": 0.01, "dft_eV": 0.01}, "search_by_charge": {"+2": "It found no state more than 0.05 eV lower.", "+1": "It found no state more than 0.05 eV lower.", "0": "It found no state more than 0.05 eV lower."}}, "g0w0": {"method": "Our DFT code ran G₀W₀ from r²SCAN, without spin–orbit coupling, on the host's own cell, with a k-mesh of 4×4×4, and on the defect's closed shells, with the supercell's 54 sites and one k-point. A closed shell's quasiparticle gives the level with the atoms held, and our own code corrects that for the cell's size, taking its charge as a point. VASP's energy of the relaxation that follows is added where an electron leaves, and subtracted where one arrives. A level that takes several electrons at once is the mean of its steps. These levels weren't converged in the cell's size or checked against measurements, and a d or f level can depend strongly on the functional from which G₀W₀ starts.", "host's_gap_eV": 3.76, "levels": {"(+2/+1)": {"r²SCAN's_level_as_percent_of_HSE06's_gap": 52, "G₀W₀'s_level_above_its_valence_band_eV": 2.08, "as_percent_of_its_gap": 55, "steps": [{"from_charge": 2, "to_charge": 1, "G₀W₀'s_level_with_the_atoms_held_eV": 2.4, "r²SCAN's_relaxation_energy_eV": 0.31, "change_in_a_larger_supercell_eV": -0.01}]}}}}, "HSE06": {"method": {"name": "HSE06 supercell at one k-point, with the atoms relaxed from where r²SCAN left them after a search in PBEsol, and corrected for its size, with r²SCAN's changes of energy in a larger supercell of 128 atoms", "program": "Our DFT code, after the semilocal runs in VASP 6.6.1, with our own scripts for the search, the relaxations and the size correction", "known_error": "As it's run here, against 33 measured levels of 4d and 5d metals on a site (21 in Si or Ge), this method was 0.12 eV off on average, or 10% of the gap (32% at worst), and mostly too high, where guessing mid-gap is 26% off. Any that it didn't find in the gap (6) count as at its edge. That passed our mark. The tests of the method as it's run here weren't blind: the calculation, and our rules for which values count, were refined after results on those cases had been seen, though nothing was fitted to them."}, "values": {"host_band_gap_eV": 3.38, "stable_charges": [2, 1, 0], "transition_levels": [{"charges": "+2/+1", "above_valence_band_eV": 1.7, "below_conduction_band_eV": 1.67}, {"charges": "+1/0", "above_valence_band_eV": 2.71, "below_conduction_band_eV": 0.67}], "capture_of_a_carrier": {"charge_before": 1, "captures": "hole", "zero_phonon_line_eV": 1.7, "relaxation_energy_eV": 0.39, "mean_phonon_energy_meV": 37, "huang_rhys_factor": 10.5, "classical_barrier_to_nonradiative_capture_eV": 1.11, "emission_peak_if_radiative_eV": 1.32, "emission_width_at_300_K_eV": 0.36}}}, "DD-RSH-CAM": {"method": {"name": "DD-RSH-CAM supercell at one k-point, with the atoms relaxed from where r²SCAN left them after a search in PBEsol, and corrected for its size, with r²SCAN's changes of energy in a larger supercell of 128 atoms", "program": "Our DFT code, after the semilocal runs in VASP 6.6.1, with our own scripts for the search, the relaxations and the size correction", "known_error": "As it's run here, against 31 measured levels of 4d and 5d metals on a site (21 in Si or Ge), this method was 0.17 eV off on average, or 13% of the gap (32% at worst), and mostly too high, where guessing mid-gap is 25% off. Any that it didn't find in the gap (6) count as at its edge. That passed our mark. It gave no value for 2 more. The tests of the method as it's run here weren't blind: the calculation, and our rules for which values count, were refined after results on those cases had been seen, though nothing was fitted to them."}, "values": {"host_band_gap_eV": 4.09, "stable_charges": [2, 1, 0], "transition_levels": [{"charges": "+2/+1", "above_valence_band_eV": 2.12, "below_conduction_band_eV": 1.98}, {"charges": "+1/0", "above_valence_band_eV": 3.15, "below_conduction_band_eV": 0.94}], "capture_of_a_carrier": {"charge_before": 1, "captures": "hole", "zero_phonon_line_eV": 2.12, "relaxation_energy_eV": 0.4, "mean_phonon_energy_meV": 39, "huang_rhys_factor": 10.4, "classical_barrier_to_nonradiative_capture_eV": 1.81, "emission_peak_if_radiative_eV": 1.71, "emission_width_at_300_K_eV": 0.37}}}}, "agreement": "The functionals r²SCAN, HSE06 and DD-RSH-CAM agree that this defect can turn positive (a donor level), and that it is stable at a charge of +2, +1 and 0. A level counts here however deep it is, and needn't dope the crystal. Of the levels that can be compared, (+1/0) differs most: r²SCAN, HSE06 and DD-RSH-CAM put it 78%, 80% and 77% of the way up their gaps, and differ by 3% of the gap. These results aren't independent: the hybrids start from r²SCAN's structures and spins, or from each other's, and try no other charge, and r²SCAN takes HSE06's band edges.", "formation_energy_from_the_elements_in_mid_gap": {"about": "The guest comes from its element at 0 K, and any atom that it replaces returns to its own, so no compound limits their chemical potentials. The Fermi level is in the middle of HSE06's gap, and each method has its own lowest charge there. The elements have r²SCAN's structures and magnetic orders in each method, but for weak moments and moves worth under 0.05 eV, and any change that r²SCAN found in a larger supercell is added in each. Unless it's noted otherwise, the r²SCAN and rev-vdW-DF2 values are VASP's, shifted by our DFT code's difference from it on single points in r²SCAN. The HSE06 value comes from the same code and supercells as its levels, with no dispersion forces. The rev-vdW-DF2 value comes from single points in VASP on r²SCAN's structures and spins, at each charge within 0.5 eV of the lowest in r²SCAN. HSE06's and rev-vdW-DF2's formation energies haven't been checked against measurements. HSE06's value rests on elemental Zr, and a hybrid is poorly suited to a metal with partly filled d bands.", "r²SCAN": {"program": "VASP, shifted towards our DFT code", "charge": 2, "energy_eV": 0.01}, "HSE06": {"program": "our DFT code", "charge": 2, "energy_eV": 0.16, "by_charge_with_fermi_level_at_valence_band_top_eV": {"+2": -3.21, "+1": -1.51, "0": 1.2}}, "rev-vdW-DF2": {"program": "VASP, shifted towards our DFT code", "charge": 2, "energy_eV": 0.21}, "agreement": {"on_the_sign": "too near zero to tell", "spread_eV": 0.2, "spread_as_percent_of_the_mean_size": 158}}, "explaining_quantities": {"about": "These are for the first supercell, and the charges that came out stable, except those whose energy is only an estimate. Each functional relaxes from the last one's structure, and stops once it's predicted to gain under 8 meV more (16 in r²SCAN, after its first step), so distances may be a few hundredths of an Å off its own minimum, or still the last one's. One k-point can split bonds that should be equal, by as much as 6% for a soft centre in a narrow gap, and so a splitting of that size doesn't show a real distortion. A guest's move off its site may be false too. Orbitals are Kohn–Sham ones at the supercell's one k-point, which misses the band edges, and count from that functional's own valence-band top with no correction for the cell's charge, so they aren't transition levels. The nearest atoms needn't all be bonded.", "host_band_edges_on_r²SCAN's_structure_with_the_mean_potentials_aligned": {"r²SCAN": {"valence_band_top_eV": 0.0, "conduction_band_bottom_eV": 2.7}, "HSE06": {"valence_band_top_eV": -0.45, "conduction_band_bottom_eV": 2.92}}, "host_static_permittivity_in_r²SCAN_principal_values": [8.5, 8.5, 8.5], "r²SCAN": {"moments_and_shares": "within VASP's atomic spheres", "nearest_atoms_of_the_replaced_atom_Å": {"S": [2.33, 2.33, 2.34, 2.34]}, "by_charge": {"+2": {"no_atom_moved_in_this_functional": true, "nearest_atoms_Å": {"S": [2.42, 2.42, 2.43, 2.43]}, "guest_off_its_site_Å": 0.1, "largest_move_of_a_host_atom_Å": 0.14, "the_cell's_moment_μB": 0, "highest_filled_orbital": {"eV": -0.21, "percent_on_the_guest": 1}, "lowest_empty_orbital": {"eV": 1.94, "percent_on_the_guest": 79}}, "+1": {"nearest_atoms_Å": {"S": [2.49, 2.49, 2.49, 2.49]}, "guest_off_its_site_Å": 0.06, "largest_move_of_a_host_atom_Å": 0.19, "the_cell's_moment_μB": 1, "moment_on_the_guest_μB": 0.64, "highest_filled_orbital": {"eV": 1.85, "percent_on_the_guest": 81}, "lowest_empty_orbital": {"eV": 2.39, "percent_on_the_guest": 81}}, "0": {"nearest_atoms_Å": {"S": [2.5, 2.5, 2.51, 2.51]}, "guest_off_its_site_Å": 0.01, "largest_move_of_a_host_atom_Å": 0.19, "the_cell's_moment_μB": 2, "moment_on_the_guest_μB": 1.14, "highest_filled_orbital": {"eV": 2.55, "percent_on_the_guest": 80}, "lowest_empty_orbital": {"eV": 3.57, "percent_on_the_guest": 22}}}}, "HSE06": {"moments_and_shares": "Hirshfeld's and Voronoi's, in our DFT code", "nearest_atoms_of_the_replaced_atom_Å": {"S": [2.33, 2.33, 2.34, 2.34]}, "by_charge": {"+2": {"nearest_atoms_Å": {"S": [2.41, 2.41, 2.42, 2.42]}, "guest_off_its_site_Å": 0.08, "largest_move_of_a_host_atom_Å": 0.13, "the_cell's_moment_μB": 0, "highest_filled_orbital": {"eV": -0.24, "percent_on_the_guest": 1}, "lowest_empty_orbital": {"eV": 2.72, "percent_on_the_guest": 59}}, "+1": {"nearest_atoms_Å": {"S": [2.47, 2.47, 2.47, 2.47]}, "guest_off_its_site_Å": 0.06, "largest_move_of_a_host_atom_Å": 0.16, "the_cell's_moment_μB": 1, "moment_on_the_guest_μB": 0.73, "highest_filled_orbital": {"eV": 1.88, "percent_on_the_guest": 63}, "lowest_empty_orbital": {"eV": 3.27, "percent_on_the_guest": 59}}, "0": {"nearest_atoms_Å": {"S": [2.49, 2.49, 2.49, 2.49]}, "guest_off_its_site_Å": 0.0, "largest_move_of_a_host_atom_Å": 0.16, "the_cell's_moment_μB": 2, "moment_on_the_guest_μB": 1.35, "highest_filled_orbital": {"eV": 2.74, "percent_on_the_guest": 62}, "lowest_empty_orbital": {"eV": 4.3, "percent_on_the_guest": 11}}}}, "DD-RSH-CAM": {"moments_and_shares": "Hirshfeld's and Voronoi's, in our DFT code", "nearest_atoms_of_the_replaced_atom_Å": {"S": [2.33, 2.33, 2.34, 2.34]}, "by_charge": {"+2": {"nearest_atoms_Å": {"S": [2.41, 2.41, 2.41, 2.41]}, "guest_off_its_site_Å": 0.08, "largest_move_of_a_host_atom_Å": 0.13, "the_cell's_moment_μB": 0, "highest_filled_orbital": {"eV": -0.25, "percent_on_the_guest": 0}, "lowest_empty_orbital": {"eV": 3.43, "percent_on_the_guest": 58}}, "+1": {"nearest_atoms_Å": {"S": [2.46, 2.46, 2.46, 2.46]}, "guest_off_its_site_Å": 0.06, "largest_move_of_a_host_atom_Å": 0.16, "the_cell's_moment_μB": 1, "moment_on_the_guest_μB": 0.73, "highest_filled_orbital": {"eV": 1.97, "percent_on_the_guest": 63}, "lowest_empty_orbital": {"eV": 4.0, "percent_on_the_guest": 58}}, "0": {"nearest_atoms_Å": {"S": [2.49, 2.49, 2.5, 2.5]}, "guest_off_its_site_Å": 0.0, "largest_move_of_a_host_atom_Å": 0.17, "the_cell's_moment_μB": 2, "moment_on_the_guest_μB": 1.37, "highest_filled_orbital": {"eV": 2.87, "percent_on_the_guest": 63}, "lowest_empty_orbital": {"eV": 5.01, "percent_on_the_guest": 22}}}}}, "structure": {"host": {"relaxed_in": "r²SCAN", "relaxed_by": "our DFT code", "cell": {"a": 5.39}, "sites": [["Zn", "4a", 0, 0, 0], ["S", "4c", 0.25, 0.25, 0.25]], "starting_structure": "a measured one from the Crystallography Open Database"}, "defect_in_r²SCAN": {"supercell_vectors_Å": [[-8.085, 0.0, 8.085], [0.0, 8.085, 8.085], [-8.085, 8.085, 0.0]], "the_16_nearest_atoms_from_the_guest_by_charge_Å": {"+2": [["S", 1.42, -1.32, -1.45], ["S", -1.45, -1.33, 1.42], ["S", -1.37, 1.46, -1.37], ["S", 1.36, 1.49, 1.36], ["Zn", 2.76, -2.67, 0.04], ["Zn", 0.05, -2.68, 2.76], ["Zn", -0.07, -2.67, -2.78], ["Zn", -2.78, -2.67, -0.07], ["Zn", 2.74, 0.05, 2.74], ["Zn", -2.76, 0.04, -2.77], ["Zn", -2.78, 0.17, 2.76], ["Zn", 2.76, 0.17, -2.79], ["Zn", -0.08, 2.86, 2.74], ["Zn", 0.05, 2.84, -2.76], ["Zn", 2.75, 2.86, -0.09], ["Zn", -2.77, 2.85, 0.06]], "+1": [["S", -1.47, -1.41, 1.43], ["S", 1.45, -1.42, -1.44], ["S", -1.41, 1.5, -1.39], ["S", 1.41, 1.51, 1.39], ["Zn", 0.01, -2.69, 2.75], ["Zn", 2.73, 0.05, 2.73], ["Zn", -0.03, -2.69, -2.76], ["Zn", 2.76, -2.7, 0.03], ["Zn", -2.77, -2.7, -0.04], ["Zn", -2.74, 0.05, -2.74], ["Zn", 2.74, 0.09, -2.75], ["Zn", -2.75, 0.09, 2.74], ["Zn", -0.04, 2.81, 2.73], ["Zn", 0.03, 2.8, -2.74], ["Zn", 2.73, 2.81, -0.05], ["Zn", -2.75, 2.81, 0.04]], "0": [["S", 1.44, -1.45, -1.44], ["S", -1.44, -1.45, 1.44], ["S", 1.45, 1.45, 1.45], ["S", -1.45, 1.45, -1.45], ["Zn", -2.72, -0.01, 2.72], ["Zn", 2.72, -0.01, -2.72], ["Zn", -2.72, -2.73, 0.0], ["Zn", 0.0, -2.73, -2.72], ["Zn", 2.72, -2.73, 0.0], ["Zn", 0.0, -2.73, 2.72], ["Zn", 0.0, 2.73, 2.73], ["Zn", 2.73, 2.73, 0.0], ["Zn", 2.73, -0.01, 2.73], ["Zn", -2.73, 2.73, 0.0], ["Zn", 0.0, 2.73, -2.73], ["Zn", -2.73, -0.01, -2.73]]}}}, "notes": {"on all the methods": ["Charges from +2 to −2 were calculated, in a supercell of 54 atoms whose images lie 11.4 Å apart. There, at one mean-value k-point, away from Γ, VASP relaxed 56 defect structures with PBEsol, and then, with r²SCAN, the best at each charge that the defect held. A relaxation stops, often at its first step in the second functional, once it is predicted to gain under 4 meV more in the first or 8 meV in the second (16 after its first step), and that gain is counted. One that runs out of steps may have up to 50 meV left. The size correction (after Kumagai and Oba) uses a static permittivity of 8.5. Of the structures in PBEsol, 24 began from random distortions, at charges of +2, +1, 0 and −1, and four of these came to no usable end. Where PBEsol left other forms near the best there, the lowest few were relaxed in r²SCAN too. Last, seven in PBEsol began from the best structure of a nearby charge. That stage found no clearly lower state that is counted.", "Only the nearest neighbours are listed, so longer bonds may be left out.", "Every value leaves out spin–orbit coupling, which in r²SCAN narrows the host's gap by 0.02 eV (1%).", "The host was relaxed with its symmetry kept. On a coarser k-mesh that both codes took, VASP's gap with the supercell's PAW files differs from our DFT code's in HSE06 by −0.023 eV (−0.7%), and in DD-RSH-CAM by −0.018 eV (−0.4%).", "DD-RSH-CAM's share of exact exchange comes from the electronic permittivity in r²SCAN, and wasn't made self-consistent. Fitted to the screening in the random-phase approximation on r²SCAN's bands, its inverse range is 1.30 Å⁻¹.", "The search can still miss a lower structure. In 91 settled defects of a random sample, twelve further random starting structures at each charge that they held lowered the least energy at some Fermi level by over 0.1 eV in 11, in r²SCAN's first supercell. The median of those falls was 0.4 eV (17% of the gap), and the largest 1.9 eV. Counting unstable charges too, 27 of 424 states fell by over 0.1 eV. This record's values include no such further random structures.", "To scale any error here, 0.1 eV is 3% of this crystal's gap in HSE06. The tests and other runs of ours that the methods' notes cite mostly used earlier builds of the programs."], "on r²SCAN": ["Aligned by the mean electrostatic potential, HSE06's valence-band top lies 0.45 eV below r²SCAN's, and its conduction-band bottom 0.22 eV above r²SCAN's, whose gap is 2.70 eV with the supercell's settings. Unless it is said below, a deep level stays put while those edges move, so its depth changes by that edge's shift.", "With r²SCAN, VASP also relaxed the states that are stable or nearly so in a larger supercell, of 128 atoms whose images lie 15.2 Å apart, and corrected them likewise. That changed their energies by +0.03 eV at +2, +0.02 eV at +1 and −0.04 eV at 0. The results include those changes, while the structures and the relaxation that follows a capture are the first cell's. Any other charge takes the change of the nearest one that was repeated. Counting from the valence-band top, the first cell alone gave (+2/+1) at 1.76 eV; (+1/0) at 2.71 eV.", "No negative state was found to be stable in the gap (though the crossing (0/−1) lies only 0.33 eV inside the conduction band).", "At a charge of +2, it has 4 S at 2.43 Å, where Zn had 4 S at 2.33 Å. At a charge of +1, with one unpaired electron and 85% of the atoms' spin on one Zr, it has 4 S at 2.49 Å, where Zn had 4 S at 2.33 Å. At a charge of 0, with two unpaired electrons and 82% of the atoms' spin on one Zr, it has 4 S at 2.51 Å, where Zn had 4 S at 2.33 Å.", "At a charge of +1 the defect can capture a hole from the valence-band top, which frees 1.76 eV. The atoms then move, by 1.5 amu^½ Å in mass-weighted distance, and give 0.38 eV to phonons, so the emission peaks at 1.38 eV. Of that relaxation, 0.14 eV is the correction for the cell's size, mostly for the ions' polarisation beyond it. The motion and its forces are only those within the cell. By the forces that set off that motion, the phonons' mean energy is 37 meV, and so the Huang–Rhys factor is 10. That makes the band 0.28 eV wide at half its height in the cold, and 0.36 eV at 300 K. The two states' parabolas cross 1.3 eV up, which is the classical barrier to capture without light. Any error in HSE06's gap passes into these energies. Stiff modes rule the phonons' mean energy, so the Huang–Rhys factor is a lower bound. This isn't the light of a transition within Zr's own d or f shells, which wasn't calculated. In our tests of an earlier version of this method in GaN, emission peaks were 0.15 to 0.9 eV too low, or 4 to 26% of its gap.", "Where Zr has a partly filled d or f shell, its levels are less sure, since r²SCAN misplaces such a shell.", "With the Fermi level less than 0.80 eV above the valence-band top its energy is below zero, so it would form until it had pushed the Fermi level back.", "HSE06 often makes so wide a gap too narrow, by a few tenths of an eV or, in the widest, by over 2 eV, so levels may lie further from one edge or both than is given, and one just inside the true gap may be missed. The edges' error also passes into the formation energies of charged states, and of those with a shallow or localised carrier.", "The chemical potentials rest on energies at 0 K in r²SCAN, by our DFT code, of the elements, the host and any competing phases, each relaxed within its symmetry and searched for lower magnetic states in small cells. Those phases were picked from lists of known and predicted crystals by earlier calculations and learned potentials' estimates, so one may have been missed. Unmeasured cells that seem to be only the host with a little of the guest weren't counted.", "The formation energy depends only on the difference between the two chemical potentials, and other pairs may give the same."], "on HSE06": ["Our DFT code then relaxed the perfect cell and six of the defect's structures in HSE06, on the same lattice. The perfect cell's atoms hardly moved. The valence-band top is the perfect cell's highest level, moved by HSE06's step from its k-point to the true top, and the gap of 3.4 eV is HSE06's by our DFT code.", "At each structure's end our DFT code searched for a lower electronic state, with the net spin free. The atoms were held in that search, so it can miss a state that is lower only once they have moved. For the states that count it found none more than 0.03 eV lower.", "With r²SCAN, VASP also relaxed the states that are stable or nearly so in a larger supercell, of 128 atoms whose images lie 15.2 Å apart, and corrected them likewise. That changed their energies by +0.03 eV at +2, +0.02 eV at +1 and −0.04 eV at 0. HSE06 wasn't run in that cell, and its energies at those charges are given the same changes. Any other charge takes the change of the nearest one that was repeated.", "As the Fermi level rises through the gap, the defect's charge goes from +2 to +1, then 0. (+2/+1) lies 1.70 eV above the valence-band top and 1.67 eV below the conduction-band bottom. (+1/0) lies 2.71 eV above the valence-band top and 0.67 eV below the conduction-band bottom. No negative state was found to be stable in the gap (though the crossing (0/−1) lies only 0.45 eV inside the conduction band).", "Counting from the valence-band top, the study from r²SCAN's energies, in the same gap, has (+2/+1) at 1.76 eV; (+1/0) at 2.65 eV.", "At a charge of +2, it has 4 S at 2.41 Å, where Zn had 4 S at 2.33 Å. At a charge of +1, with one unpaired electron and 73% of the atoms' spin on one Zr, it has 4 S at 2.47 Å, where Zn had 4 S at 2.33 Å. At a charge of 0, with two unpaired electrons and 67% of the atoms' spin on one Zr, it has 4 S at 2.49 Å, where Zn had 4 S at 2.33 Å.", "The defect's own relaxation in HSE06 gained 0.01 eV at +2, 0.02 eV at +1, 0.00 eV at 0, 0.03 eV at −1 and 0.03 eV at −2.", "At a charge of +1 the defect can capture a hole from the valence-band top, which frees 1.70 eV. The atoms then move, by 1.6 amu^½ Å in mass-weighted distance, and give 0.39 eV to phonons, so the emission peaks at 1.32 eV. Of that relaxation, 0.16 eV is the correction for the cell's size, mostly for the ions' polarisation beyond it. The motion and its forces are only those within the cell. By the forces that set off that motion, the phonons' mean energy is 37 meV, and so the Huang–Rhys factor is 10. That makes the band 0.28 eV wide at half its height in the cold, and 0.36 eV at 300 K. The two states' parabolas cross 1.1 eV up, which is the classical barrier to capture without light. Any error in HSE06's gap passes into these energies. Stiff modes rule the phonons' mean energy, so the Huang–Rhys factor is a lower bound. This isn't the light of a transition within Zr's own d or f shells, which wasn't calculated. This hybrid's light, as it's calculated here, wasn't checked against measurement.", "Where Zr has a partly filled d or f shell, its levels are less sure, since its starting structures and spins come from semilocal functionals, and a hybrid too can misplace such a shell.", "HSE06 often makes so wide a gap too narrow, by a few tenths of an eV or, in the widest, by over 2 eV, so levels may lie further from one edge or both than is given, and one just inside the true gap may be missed."], "on DD-RSH-CAM": ["Our DFT code then relaxed the perfect cell and seven of the defect's structures in DD-RSH-CAM, on the same lattice. The perfect cell's atoms hardly moved. The valence-band top is the perfect cell's highest level, moved by DD-RSH-CAM's step from its k-point to the true top, and the gap of 4.1 eV is DD-RSH-CAM's by our DFT code. DD-RSH-CAM's share of exact exchange falls from 100% at short range to 18% at long range, which is the inverse of the crystal's electronic permittivity, and is half way between at 0.4 Å.", "At each structure's end our DFT code searched for a lower electronic state, with the net spin free. The atoms were held in that search, so it can miss a state that is lower only once they have moved. For the states that count it found none more than 0.03 eV lower.", "With r²SCAN, VASP also relaxed the states that are stable or nearly so in a larger supercell, of 128 atoms whose images lie 15.2 Å apart, and corrected them likewise. That changed their energies by +0.03 eV at +2, +0.02 eV at +1 and −0.04 eV at 0. DD-RSH-CAM wasn't run in that cell, and its energies at those charges are given the same changes. Any other charge takes the change of the nearest one that was repeated.", "As the Fermi level rises through the gap, the defect's charge goes from +2 to +1, then 0. (+2/+1) lies 2.12 eV above the valence-band top and 1.98 eV below the conduction-band bottom. (+1/0) lies 3.15 eV above the valence-band top and 0.94 eV below the conduction-band bottom. No negative state was found to be stable in the gap (though the crossing (0/−1) lies only 0.35 eV inside the conduction band).", "Counting from the valence-band top, the study from r²SCAN's energies, in HSE06's gap of 3.4 eV, has (+2/+1) at 1.76 eV; (+1/0) at 2.65 eV. That puts (+2/+1) 1.62 eV and (+1/0) 0.73 eV below HSE06's conduction-band bottom.", "At a charge of +2, it has 4 S at 2.41 Å, where Zn had 4 S at 2.33 Å. At a charge of +1, with one unpaired electron and 73% of the atoms' spin on one Zr, it has 4 S at 2.46 Å, where Zn had 4 S at 2.33 Å. At a charge of 0, with two unpaired electrons and 68% of the atoms' spin on one Zr, it has 4 S at 2.49 Å, where Zn had 4 S at 2.33 Å.", "The defect's own relaxation in DD-RSH-CAM gained 0.02 eV at +2, 0.03 eV at +1, 0.01 eV at 0, 0.06 eV at −1 and 0.04 eV at −2.", "At a charge of +1 the defect can capture a hole from the valence-band top, which frees 2.12 eV. The atoms then move, by 1.6 amu^½ Å in mass-weighted distance, and give 0.40 eV to phonons, so the emission peaks at 1.71 eV. Of that relaxation, 0.16 eV is the correction for the cell's size, mostly for the ions' polarisation beyond it. The motion and its forces are only those within the cell. By the forces that set off that motion, the phonons' mean energy is 39 meV, and so the Huang–Rhys factor is 10. That makes the band 0.30 eV wide at half its height in the cold, and 0.37 eV at 300 K. The two states' parabolas cross 1.8 eV up, which is the classical barrier to capture without light. Any error in DD-RSH-CAM's gap passes into these energies. Stiff modes rule the phonons' mean energy, so the Huang–Rhys factor is a lower bound. This isn't the light of a transition within Zr's own d or f shells, which wasn't calculated. This hybrid's light, as it's calculated here, wasn't checked against measurement.", "Where Zr has a partly filled d or f shell, its levels are less sure, since its starting structures and spins come from semilocal functionals, and a hybrid too can misplace such a shell."]}, "run_times": ["HSE06 single point, with a search for lower states, in our DFT code, 2 runs (54 atoms): 110 to 116 s each on 8 vCPUs (AMD EPYC, Intel Xeon).", "HSE06 relaxation, with a search for lower states, in our DFT code, 7 runs (54 atoms): 53 to 586 s each on 8 vCPUs (AMD EPYC, Intel Xeon).", "HSE06 band edges of the host in our DFT code (2 atoms): 4 s on 16 vCPUs (AMD EPYC).", "DD-RSH-CAM single point, with a search for lower states, in our DFT code, 2 runs (54 atoms): 58 to 165 s each on 8 vCPUs (AMD EPYC).", "DD-RSH-CAM relaxation, with a search for lower states, in our DFT code, 8 runs (54 atoms): 70 to 1,251 s each on 8 vCPUs (AMD EPYC, Intel Xeon).", "DD-RSH-CAM band edges of the host in our DFT code (2 atoms): 7 s on 16 vCPUs (AMD EPYC).", "HSE06 single point of a reference in our DFT code, 2 runs (2 atoms): 15 to 18 s each on 8 vCPUs (AMD EPYC).", "r²SCAN single point, with a search for lower states, in our DFT code, 4 runs (54 atoms): 27 to 158 s each on 8 vCPUs (AMD EPYC, Intel Xeon).", "r²SCAN single point of a reference in our DFT code, 2 runs (2 atoms): 3 to 13 s each on 8 vCPUs (AMD EPYC, Intel Xeon).", "G₀W₀ of the host in our DFT code (2 atoms): 7 s on 16 vCPUs (AMD EPYC).", "G₀W₀ of a doped supercell in our DFT code (54 atoms): 69 s on 16 vCPUs (AMD EPYC)."]}